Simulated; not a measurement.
{"property": "adsorption energy", "adsorbate": "SiH3(NEt2)", "adsorbate_name": "(diethylamino)silane", "adsorbate_formula": "C4H13NSi", "surface": "Ru(0001), with a full layer of H in fcc hollows", "series": ["Adsorption of the monoaminosilanes on Ru(0001), with a full layer of H in fcc hollows, changing the amino group", "Adsorption of SiH3(NEt2) on Ru(0001), changing how the surface is ended"], "definition": "The energy of the slab with one adsorbate, less those of the relaxed clean slab and the free adsorbate, so that a negative one means binding. It has no zero-point, thermal or spin–orbit term.", "method": "Plane-wave PAW DFT, with a dipole correction and Gaussian smearing of 0.2 eV, extrapolated to none. r²SCAN+rVV10 relaxed the slabs at a cutoff of 570 eV with a shifted 2×2 mesh, and their energies are single points with a shifted 3×3 mesh. rev-vdW-DF2 and vdW-DF2 each relaxed the lowest structure and its references again, with no search of its own (so a looser form may be lower in it) and with the slab scaled to its own lattice, at 510 eV (570 for vdW-DF2). The free adsorbate is in a box, at Γ with 0.01 eV of smearing, relaxed from a conformer that the learned potential OrbMol chose. The DFT code's cutoffs are the middle of a smooth edge, and its single points have its search for lower electronic states. The slab's runs have no spin.", "slab": "The slab was cut from the bulk crystal, with 4 atomic layers. The lowest 2 are held at the bulk's places. Its cell has 64 Ru and 16 H, and one adsorbate on one side, which is 0.99 per nm².", "search": "The learned potential PET-MAD with D3 and another learned potential proposed poses from 240 starts and 48 further moves. DFT took a few steps in 10 trials, and went on to relax 5. The search was for the whole molecule, and didn't look for its reactions, whose products may lie much lower. Starts were put in contact, so a barrier may lie between the gas and a structure here.", "known_errors": "This sort of face wasn't checked against measurements. On others r²SCAN+rVV10 mostly bound small adsorbates too strongly, with mean errors of 23% for atoms, radicals and CO on bare metals, 31% for other molecules there and 41% on bare conducting compounds. Against the RPA on its own structures, on Cu, Ru, Mo and TiN, r²SCAN+rVV10 bound molecules more strongly by 0.42 eV on average (44%, in 38 cases), and atoms and radicals by 0.45 eV (12%, in 17). rev-vdW-DF2 did so by 21% and 13%. In 70 random cases, two searches that were at least as thorough as this one differed by over 0.05 eV in five (by up to 1.2 eV, or about 50%), and in a sixth only one of them found a minimum with the molecule whole. So a lower structure is missed in a few per cent or more. In 25 cases, 1.3 to 2 times the area moved the energy by 0.02 eV on average (1%), and 0.19 at most. On ten metallic faces two more held layers moved CO's and O's energies by 0.06 eV on average (2%), and by 0.13 at most.", "adsorption_energy_eV": {"r²SCAN+rVV10": -0.76, "rev-vdW-DF2": -0.49, "vdW-DF2": 0.63}, "agreement": "The functionals disagree on the sign, which is negative only in r²SCAN+rVV10 and rev-vdW-DF2. They span 1.39 eV, or 183% of r²SCAN+rVV10's value.", "in_r²SCAN+rVV10": {"geometry": {"about": "A bond here is a distance within 0.4 Å of the sum of two covalent radii, or 0.3 Å with H.", "binding": "Its Si is bonded to 3 Ru of the surface; 2 of its H are each bonded to 1 Ru of the surface. Within the slab 3 Ru–H bonds formed.", "bonds_to_the_surface": {"adsorbate Si (which had bonds to 3 H and 1 N) to surface Ru (which had 3 H among its neighbours)": {"ang": [2.38, 2.38, 2.9], "bond_index_ICOBI": [0.42, 0.42, 0.1]}, "adsorbate H (which had bonds to 1 Si) to surface Ru (which had 3 H among its neighbours)": {"ang": [1.66, 1.66], "bond_index_ICOBI": [0.38, 0.38]}}, "height_of_its_lowest_Si_over_the_outermost_Ru_ang": 2.15, "its_most_changed_bonds_free_and_adsorbed_ang": {"Si–H": [[1.484, 1.725], [1.484, 1.723], [1.496, 1.495]], "Si–N": [[1.716, 1.755]], "C–N": [[1.46, 1.476], [1.459, 1.471]]}, "largest_move_in_the_slab_but_for_H_ang": {"Ru": 0.28}, "shortest_distance_to_its_periodic_images_ang": 5.62}, "parts_of_the_energy_eV": {"straining_the_slab": 1.74, "straining_the_adsorbate": 1.74, "between_its_periodic_images_without_the_slab": -0.01, "joining_the_two_in_those_shapes": -4.23}, "rVV10's_term_within_the_whole_eV": -0.68, "bader_charges_e": {"net_on_the_adsorbate's_atoms": 0.28, "at_its_closest_bonds_before_and_after": {"adsorbate H (which had bonds to 1 Si)": [-0.7, -0.39], "adsorbate Si (which had bonds to 3 H and 1 N)": [2.9, 2.43], "surface Ru (which had 3 H among its neighbours)": [0.21, 0.07]}}, "dipole_of_the_free_adsorbate_debye": 1.23, "work_function_clean_and_covered_eV": [5.08, 4.03], "d_band_centre_of_the_clean_site_from_the_fermi_level_eV": {"Ru": -1.82}, "other_relaxed_structures": [{"binding": "No atom of it is within bonding distance of the surface, and it has no ordinary hydrogen bond.", "energy_from_the_same_zero_eV": -0.7}, {"binding": "No atom of it is within bonding distance of the surface, and it has no ordinary hydrogen bond.", "energy_from_the_same_zero_eV": -0.67}, {"binding": "It is split into C4H12NSi (bonded to the surface's Ru) and H (bonded to the surface's Ru). Within the adsorbate 1 Si–H bond opened. Within the slab 1 Ru–H bond opened and 1 Ru–H bond formed.", "energy_from_the_same_zero_eV": -0.4}], "structure": {"about": "In Å, from the slab's nearest atom, with z along the outward normal.", "cell_ang": [[10.788, 0.0, 0.0], [-5.394, 9.343, 0.0], [0.0, 0.0, 28.0]], "adsorbate": ["Si 1.39 -0.32 1.91", "H 1.37 0.67 3.03", "H -0.28 -0.03 1.63", "H 3.07 -0.02 1.64", "C 0.09 -3.84 3.59", "C 0.16 -2.36 3.26", "N 1.40 -1.95 2.56", "C 2.63 -2.42 3.20", "C 2.83 -1.93 4.63", "H -0.91 -4.08 3.94", "H 0.80 -4.12 4.36", "H 0.29 -4.45 2.70", "H -0.68 -2.10 2.61", "H 0.04 -1.77 4.18", "H 3.48 -2.10 2.58", "H 2.64 -3.52 3.17", "H 2.04 -2.29 5.30", "H 3.78 -2.29 5.01", "H 2.84 -0.84 4.67"], "nearest_atoms_of_the_slab": ["Ru 0.00 0.00 0.00", "Ru 2.79 0.00 0.00", "H -1.46 -0.86 0.75", "H 4.24 -0.85 0.74", "H 2.77 1.68 0.75", "H 0.01 1.67 0.75", "H 2.82 -3.18 0.73", "H -0.04 -3.16 0.74", "H 1.41 -5.44 0.75", "H -1.31 -5.45 0.78", "Ru 1.39 -2.36 -0.15", "H 5.46 -3.12 0.76", "H -2.67 -3.12 0.77", "Ru 4.12 -2.36 -0.28", "Ru -1.34 -2.36 -0.28", "H 5.45 1.57 0.76", "H -2.66 1.57 0.76", "Ru 0.03 -4.68 -0.28", "Ru -2.68 0.01 -0.29", "H 1.39 -0.70 -1.14", "Ru 5.47 0.01 -0.29", "Ru 4.11 2.37 -0.28", "Ru -1.32 2.37 -0.28", "H 4.09 -5.44 0.77", "Ru 1.40 2.40 -0.26", "Ru 2.75 -4.68 -0.28", "H 6.79 -0.77 0.76"]}}, "as_the_other_functionals_relaxed_it": {"rev-vdW-DF2": {"lattice_longer_by_percent": 0.5, "bond_from_its_Si_to_Ru_ang": 2.41}, "vdW-DF2": {"lattice_longer_by_percent": 3.6, "binding": "Its Si is bonded to 2 Ru of the surface; 2 of its H are each bonded to 1 Ru of the surface. Within the slab 1 Ru–H bond formed.", "bond_from_its_Si_to_Ru_ang": 2.48}}, "orbital_levels_from_the_vacuum_eV": {"about": "An empty level within 1.2 eV of the vacuum is left out.", "r²SCAN+rVV10": {"free_adsorbate": {"highest_filled": -5.28}}}, "runs_below": "They are those on the slab with its adsorbate, and any that ran out of memory. The references' had like inputs, and are left out with their warnings. The first steps were stopped after six on purpose, which the DFT code can call a failure.", "run_times": ["relaxations with a learned potential, and not DFT (99 atoms): 42 s on one shared H100.", "search for poses with the learned potential PET-MAD-S 1.6.0 and D3 (99 atoms): 1,071 s on 16 vCPUs (Intel Xeon).", "r²SCAN+rVV10 first steps from several poses in the DFT code, 3 runs (99 atoms): 464 to 928 s each on 8 vCPUs (AMD EPYC).", "r²SCAN+rVV10 relaxation, 5 runs (99 atoms): 62 to 431 s each on 8 vCPUs (AMD EPYC, Intel Xeon).", "run in the DFT code that needed more memory: 830 s on 8 vCPUs (Intel Xeon).", "r²SCAN+rVV10 single point (99 atoms): 742 s on 16 vCPUs (Intel Xeon).", "r²SCAN+rVV10 single point, 4 runs (99 atoms): 309 to 623 s each on 8 vCPUs (AMD EPYC, Intel Xeon).", "rev-vdW-DF2 relaxation (99 atoms): 296 s on 8 vCPUs (Intel Xeon).", "rev-vdW-DF2 single point (99 atoms): 120 s on 8 vCPUs (AMD EPYC).", "vdW-DF2 relaxation (99 atoms): 673 s on 8 vCPUs (AMD EPYC).", "vdW-DF2 single point (99 atoms): 370 s on 8 vCPUs (Intel Xeon)."]}